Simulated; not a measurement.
{"formula": "SrGa2O4", "space_group": "P2_1", "property": "point defect", "of": {"defect": "F on O's site", "site": ["O", "2a", 0.0894, 0.4841, 0.7298]}, "method": {"name": "r²SCAN supercell at one k-point, searched from several starting structures in PBEsol, corrected for its size, and set against HSE06's band edges", "program": "VASP 6.6.1, with our DFT code for the band edges and the permittivity, and pydefect 0.10.1 for the correction"}, "notes": ["The remaining notes are on the crystal's structure and ground state.", "The gap in r²SCAN is typically 20 to 30% too narrow, by our tests."], "caution": "Some of these results are doubtful; see the notes after them.", "structure": {"cell": {"a": 5.316, "b": 8.984, "c": 8.496, "beta": 93.77}, "sites": [["Sr", "2a", 0.1964, 0, 0.0361], ["Sr", "2a", 0.2459, 0.008, 0.49], ["Ga", "2a", 0.1927, 0.6756, 0.3242], ["Ga", "2a", 0.2239, 0.6726, 0.7159], ["Ga", "2a", 0.2694, 0.3449, 0.2024], ["Ga", "2a", 0.2942, 0.333, 0.8094], ["O", "2a", 0.0627, 0.7931, 0.852], ["O", "2a", 0.0894, 0.4841, 0.7298], ["O", "2a", 0.0961, 0.7361, 0.5201], ["O", "2a", 0.1165, 0.1568, 0.7898], ["O", "2a", 0.3419, 0.4925, 0.3469], ["O", "2a", 0.3694, 0.4075, 0.0103], ["O", "2a", 0.3944, 0.8293, 0.2699], ["O", "2a", 0.4293, 0.1685, 0.2643]], "relaxed_in": "r²SCAN", "starting_structure": "a guess, made by putting other elements into another crystal's structure, and relaxing or resizing it with learned potentials"}, "values": {"host_band_gap_eV": 4.81, "stable_charges": [1, -1], "further_charges_may_be_stable": true, "transition_levels": [{"charges": "+1/-1", "above_valence_band_eV": 4.29, "below_conduction_band_eV": 0.52}], "formation_energy_with_fermi_level_at_valence_band_top_eV": {"+1": -2.25, "-1": 6.33}, "formation_energy_with_fermi_level_in_mid_gap_eV": 0.16, "growth_for_these_energies": {"favours_the_defect": "most", "chemical_potentials_from_elements_at_0_K_eV": {"F": -4.7, "O": -3.39}, "in_equilibrium_with": ["solid SrF₂ from the Materials Project", "solid GaO from our own calculations"]}}, "ground_state": {"method": "r²SCAN", "program": "our DFT code", "energy_above_hull_meV_per_atom": 7, "magnetic_order": "none"}, "notes_on_the_results": {"notes": ["Charges from +1 to −1 were calculated, in a supercell of 56 atoms whose images lie 9.7 Å apart. There, at one mean-value k-point, away from Γ, VASP relaxed twelve defect structures with PBEsol, and then, with r²SCAN, the best at each charge that the defect held. A relaxation stops, often at its first step in the second functional, once it is predicted to gain under 4 meV more in the first or 8 meV in the second, and that gain is counted. One that runs out of steps may have up to 50 meV left. The size correction (after Kumagai and Oba) uses a static permittivity of 7.8 to 11.1 by axis. Of three sites it is on the one that is lowest at a charge of +1, by 0.20 and 0.31 eV in PBEsol. Its other charges were started only there, and on another site its levels may differ. Of the eight sites that O has, only three were calculated.", "Aligned by the mean electrostatic potential, HSE06's valence-band top lies 0.77 eV below r²SCAN's, and its conduction-band bottom 0.34 eV above r²SCAN's, whose gap is 3.70 eV with the supercell's settings. Unless it is said below, a deep level stays put while those edges move, so its depth changes by that edge's shift.", "The level (+1/−1) takes more than one electron at once, but there the charge 0 lies 0.07 eV higher with its electron self-trapped (and its self-interaction taken out), so near that a negative U isn't shown.", "At a charge of +1, it has 2 Ga at 1.98 Å and 2 Sr at 2.63 to 2.76 Å, where O had 2 Ga at 1.84 Å and 2 Sr at 2.50 to 2.58 Å. At a charge of −1, it has 2 Ga at 2.05 to 2.26 Å, 2 Sr at 2.33 to 2.49 Å and 1 O at 2.49 Å, where O had 2 Ga at 1.84 Å and 2 Sr at 2.50 to 2.58 Å (of which 1 Ga is now 3.13 Å away), and lies 1.7 Å off the site, and one O atom has moved 1.2 Å away from the defect's site.", "The following capture's numbers are only for information, and aren't settled, since one of its two states is never stable. At a charge of 0 the defect can capture a hole from the valence-band top, which frees 4.36 eV. The atoms then move, by 4.2 amu^½ Å in mass-weighted distance, and give 1.74 eV to phonons, so the emission peaks at 2.62 eV. Of that relaxation, 0.37 eV is the correction for the cell's size, mostly for the ions' polarisation beyond it. The motion and its forces are only those within the cell. By the forces that set off that motion, the phonons' mean energy is 49 meV, and so the Huang–Rhys factor is 36. That makes the band 0.69 eV wide at half its height in the cold, and 0.80 eV at 300 K. The two states' parabolas cross 0.99 eV up, which is the classical barrier to capture without light. Any error in HSE06's gap passes into these energies. This capture is at the level (+1/0), 4.36 eV above the valence-band top and 0.45 eV below the conduction-band bottom. That isn't among the levels above, since the state at a charge of 0 misses being stable by 0.07 eV where it comes nearest. In that state the electron traps itself. 33% of its orbital is on one Ga, with 40% in all on three O nearby. The Ga's 3 bonds to O, of 1.81 Å, lengthen by between 0.05 and 0.10 Å, and its bond to F, of 1.98 Å, lengthens by 0.39 Å. The Ga moves 0.48 Å relative to those neighbours.", "At a charge of −1 the extra electrons spread widely from each of the search's usual starting structures that settled in PBEsol, whose conduction band lies too low. So three distorted starting structures were relaxed again at a k-point where that band lies 1.01 eV higher. The lowest structure that kept those electrons localised was relaxed in r²SCAN at the usual k-point, and kept them there too.", "With the Fermi level at the valence-band top, the formation energy is 2.11 eV at a charge of 0. By these runs that charge is never stable.", "F₂ and O₂ are taken as no richer than at 1000 K and 1 bar, and all else is at 0 K. With the Fermi level less than 2.25 eV above the valence-band top its energy is below zero, so it would form until it had pushed the Fermi level back.", "Only the nearest neighbours are listed, so longer bonds may be left out. HSE06 often makes so wide a gap too narrow, by a few tenths of an eV or, in the widest, by over 2 eV, so levels may lie further from one edge or both than is given, and one just inside the true gap may be missed. The edges' error also passes into the formation energies of charged states, and of those with a shallow or localised carrier.", "The remaining notes are on the crystal's structure and ground state.", "The crystal lies 7 meV per atom above another structure of this formula, one from the Materials Project in space group P2_1/c."], "on_the_method": {"known_error": "Twenty donors' levels were 0.15 eV from measured ones on average, but the seven deeper than 0.1 eV were 0.4 off and the worst 1.4; formation energies were 0.5 eV off for Schottky and Frenkel pairs, nearly all in halides, and a like calculation of neutral oxygen vacancies was 0.8 eV off."}}, "run_times": {"this_property": ["Our DFT code, r²SCAN single point (28 atoms, 24 k-points): 35 s on 4 vCPUs (Intel Xeon).", "Our DFT code, HSE06 single point (28 atoms, 16 k-points): 3.2 min on 16 vCPUs (Intel Xeon).", "Our DFT code, r²SCAN single point with band energies (28 atoms, 54 k-points, bands at 4 k-points): 11 s on 16 vCPUs (AMD EPYC).", "Our DFT code, r²SCAN DFPT Γ-point phonons, permittivity and Born charges with their ground state (28 atoms, 24 k-points, further k-points of its own for the field's response): 6.7 min on 16 vCPUs (Intel Xeon).", "pydefect, finite-size charge corrections, 15 runs: 1 to 3 s each on 4 vCPUs, summing to 31 s.", "Its runs, timed or not, include those on the perfect crystal, and any on an element, but not those behind its hull of competing phases."]}}